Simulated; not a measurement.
{"formula": "Zr3NiIrAuZn3", "space_group": "P-6", "property": "relaxed structure and formation energy", "method": {"name": "r²SCAN", "program": "dft", "known_error": "On alloys and other crystals with few anions or none in our tests, it missed measured formation enthalpies by 0.05 eV per atom and volumes by 1.5% on average. Its competing phases and elements may have used any of our builds. Put on one zero, their energies agreed within 0.13 meV per atom in nine of ten, but about one magnetic run in fifty ended in another state."}, "notes": ["A learned potential took the relaxation's first steps, and DFT finished it. No distortion of lower symmetry was looked for, except any that an order of spins or orbitals brings, so the crystal may be unstable against one.", "The values with spin–orbit coupling rest on a further run, with no atom moved. All the others leave it out.", "The hull is built from a list of measured and predicted phases of these elements, in the same method. Most of those were relaxed by a learned potential and then loosely by DFT, which in a few left the potential's cell as it was.", "In our tests the cohesive energies of 22 transition metals missed by 0.4 eV per atom on average, and a compound carries its elements' errors in proportion.", "The states at the Fermi level are averaged over about 0.1 eV.", "Our list of phases has no other structure of this formula, so none was compared."], "structure": {"cell": {"a": 7.164, "c": 3.417}, "sites": [["Zr", "3j", 0.074, 0.3333, 0], ["Ni", "1b", 0, 0, 0.5], ["Ir", "1d", "1/3", "2/3", 0.5], ["Au", "1e", "2/3", "1/3", 0], ["Zn", "3k", 0.3856, 0.3229, 0.5]], "relaxed_in": "r²SCAN", "before_relaxation": {"source": "a calculated one from the Open Quantum Materials Database", "space_group": "P-6", "cell": {"a": 7.225, "c": 3.427}, "sites": [["Zr", "3j", 0.0746, 0.334, 0], ["Ni", "1b", 0, 0, 0.5], ["Ir", "1d", "1/3", "2/3", 0.5], ["Au", "1e", "2/3", "1/3", 0], ["Zn", "3k", 0.3851, 0.3231, 0.5]]}}, "values": {"formation_energy_eV_per_atom": -0.595, "energy_above_hull_meV_per_atom": 3, "cohesive_energy_eV_per_atom": 4.67, "band_gap_eV": 0.0, "states_at_fermi_level_per_eV_per_atom": 0.53, "unenhanced_sommerfeld_coefficient_mJ_per_K2_per_mol_of_atoms": 1.24, "density_g_per_cm3": 10.03, "volume_Å3_per_atom": 16.88, "magnetic_order": "none", "formation_energy_with_spin_orbit_eV_per_atom": -0.604, "band_gap_with_spin_orbit_eV": 0.0, "states_at_fermi_level_with_spin_orbit_per_eV_per_atom": 0.54, "dimensions_of_bonding": 3, "is_polar": false, "nearest_neighbours_Å": {"Ni–Zn": 2.57, "Au–Zn": 2.61, "Ir–Zn": 2.67, "Zr–Ni": 2.76}, "neighbours": {"Zr": "2 Ni at 2.76 Å, 2 Ir at 2.76 Å, 6 Zn (2 at 2.84, 2 at 3.04 and 2 at 3.15 Å), 1 Au at 2.92 Å and 2 Zr at 3.42 Å", "Ni": "3 Zn at 2.57 Å and 6 Zr at 2.76 Å", "Ir": "3 Zn at 2.67 Å and 6 Zr at 2.76 Å", "Au": "6 Zn at 2.61 Å and 3 Zr at 2.92 Å", "Zn": "1 Ni at 2.57 Å, 2 Au at 2.61 Å, 1 Ir at 2.67 Å and 6 Zr (2 at 2.84, 2 at 3.04 and 2 at 3.15 Å)"}, "shortest_distances_of_other_pairs_Å": {"Ni–Ni": 3.42, "Ir–Ir": 3.42, "Au–Au": 3.42, "Zn–Zn": 3.42}, "lowest_mixture_of_other_formulas": [{"formula": "Zr3Ni2AuZn3", "space_group": "P-62m", "share_of_atoms": 0.5, "formation_energy_eV_per_atom": -0.477, "structure_is_from": "OQMD"}, {"formula": "ZrIrZn", "space_group": "Cmcm", "share_of_atoms": 0.333, "formation_energy_eV_per_atom": -0.81, "structure_is_from": "Alexandria"}, {"formula": "ZrAuZn", "space_group": "P6_3/mmc", "share_of_atoms": 0.167, "formation_energy_eV_per_atom": -0.536, "structure_is_from": "Alexandria"}], "energy_above_that_mixture_meV_per_atom": 3}, "notes_on_the_results": {"notes": ["The formation energy is relative to ω-Zr (lower in r²SCAN than its usual form), ferromagnetic fcc Ni, fcc Ir, fcc Au and hcp Zn.", "No lower state came from starting with parallel spins."]}, "run_times": {"relaxation_and_ground_state": ["The learned potential PET-OMat, first guess at the structure, which DFT may not use (9 atoms): 9 s on 4 vCPUs (AMD EPYC).", "r²SCAN single point, 5 runs (9 atoms): from 10 s (250 k-points, light settings) to 27 s (735 k-points) on 4 vCPUs (AMD EPYC), summing to 95 s.", "r²SCAN relaxation (9 atoms, 275 k-points, 7 steps): 14 s on 16 vCPUs (AMD EPYC).", "r²SCAN single point with band energies (9 atoms, 432 k-points, bands at 176 k-points): 15 s on 16 vCPUs (AMD EPYC).", "r²SCAN single point with density of states (9 atoms, 144 k-points, 1,152-point k-mesh for the density of states): 26 s on 4 vCPUs (AMD EPYC).", "r²SCAN+SOC single point with density of states (9 atoms, 144 k-points, 1,152-point k-mesh for the density of states): 31 s on 16 vCPUs (AMD EPYC).", "Together these used 25 vCPU-minutes."]}}